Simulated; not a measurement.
{"formula": "Ag6ClF5", "space_group": "C2/m", "property": "band gap", "method": {"name": "HSE06, without phonons or spin–orbit coupling, but for the values that name the coupling", "program": "dft", "known_error": "In our tests on 80 compounds of Cu or Ag, HSE06 missed the measured gap by 0.35 eV on average, and was usually too narrow."}, "notes": ["HSE06's band edges were sought on its k-mesh, at points where the ground state's bands lie at or near their edges, and where its own levels pointed to a narrower gap. So a place that symmetry doesn't fix is usually taken from those bands, and is only rough.", "The change that spin–orbit coupling makes to the gap is from HSE06 made self-consistent with it.", "Coordinates of k are in the reciprocal axes of the conventional cell."], "structure": {"cell": {"a": 5.568, "b": 11.22, "c": 6.437, "beta": 113.02}, "sites": [["Ag", "4i", 0.288, 0, 0.7547], ["Ag", "8j", 0.2238, 0.3219, 0.7323], ["Cl", "2a", 0, 0, 0], ["F", "2d", 0, 0.5, 0.5], ["F", "4g", 0, 0.3243, 0], ["F", "4h", 0, 0.1561, 0.5]], "relaxed_in": "r²SCAN", "starting_structure": "a calculated one from the Alexandria database"}, "values": {"band_gap_eV": 1.35, "gap_type": "indirect", "valence_top_at": "near k = (0.16, 0.51, 0.15)", "conduction_bottom_at": "Γ", "least_direct_gap_eV": 1.47, "least_direct_gap_at": "Γ", "band_gap_with_spin_orbit_eV": 1.31, "least_direct_gap_with_spin_orbit_eV": 1.43}, "ground_state": {"method": "r²SCAN", "program": "dft", "energy_above_hull_meV_per_atom": 6, "band_gap_eV": 0.19, "magnetic_order": "none"}, "run_times": {"this_property": ["HSE06 single point with band energies, 2 runs (12 atoms, bands at 5 k-points): 27 s (40 k-points) and 72 s (80 k-points) on 16 vCPUs (Intel Xeon).", "r²SCAN+SOC single point with band energies (12 atoms, 80 k-points, with a search for the band edges over many further k-points): 40 s on 16 vCPUs (Intel Xeon).", "HSE06+SOC single point with band energies (12 atoms, 40 k-points, bands at 1 k-point): 2.1 min on 32 vCPUs (Intel Xeon).", "Together these used 1.7 vCPU-hours."]}}